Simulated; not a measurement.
{"formula": "SrCu(SeO3)2", "space_group": "C2/c", "property": "shifts of the vibrations at Γ with pressure", "method": {"name": "harmonic modes at Γ, from force constants by displacements in r²SCAN, in cells with 2% less and more volume, with the shape and atoms relaxed, in the same magnetic order", "program": "The DFT code, with our own scripts for the modes and their slopes", "known_error": "We haven't tested a magnet's slopes against measurement, but in 14 insulators without moments, half of 62 measured slopes, all under 10 cm⁻¹ per GPa, were met within 0.4."}, "notes": ["A Grüneisen parameter is −d ln ν/d ln V, and a slope is that times the frequency over the bulk modulus, both at zero pressure and 0 K.", "Under 50 cm⁻¹ neither a Grüneisen parameter nor a slope counts as a value, since a small error in the forces can change them much.", "In our tests, two codes' Grüneisen parameters differed by up to 0.15 for lines above 170 cm⁻¹, and mostly by up to 0.4 for those from 90 to 150, and none under 90 was compared. For a line near 90 cm⁻¹ that pressure softens fast, they were −5.9 and −4.4.", "Polar modes are taken at their transverse frequencies.", "The magnetic order lowers the symmetry, and so splits some lines. Their means are given.", "The cell's angles change too, so the axes' changes needn't add up to the volume's.", "The remaining notes are on the crystal's structure and ground state.", "r²SCAN can choose the wrong magnetic order, or give one to a crystal that really has none."], "caution": "The crystal's structure or ground state is in some doubt; see the notes after the results.", "structure": {"cell": {"a": 8.007, "b": 5.135, "c": 14.915, "beta": 90.34}, "sites": [["Sr", "4e", 0, 0.0541, 0.25], ["Cu", "4a", 0, 0, 0], ["Se", "8f", 0.146, 0.4968, 0.4071], ["O", "8f", 0.0251, 0.293, 0.0823], ["O", "8f", 0.0495, 0.2058, 0.8957], ["O", "8f", 0.1971, 0.4381, 0.3006]], "relaxed_in": "r²SCAN", "starting_structure": "a measured one from the Crystallography Open Database"}, "values": {"highest_mode_slope_cm-1_per_GPa": 3.1, "highest_mode_gruneisen_parameter": 0.17, "least_gruneisen_parameter_of_modes_from_50_cm-1": 0.15, "modes": [{"frequency_cm-1": 41, "symmetry": "Bg", "allowed_in": "Raman", "gruneisen_parameter": null, "slope_cm-1_per_GPa": null, "kinetic_energy_and_motion": "Sr 37%, Se 34%, O 29%; shifts SeO₃ groups"}, {"frequency_cm-1": 54, "symmetry": "Au", "allowed_in": "infrared", "gruneisen_parameter": 0.9, "slope_cm-1_per_GPa": 1.1, "kinetic_energy_and_motion": "Se 45%, Cu 29%, O 24%; shifts SeO₃ groups"}, {"frequency_cm-1": 63, "symmetry": "Ag", "allowed_in": "Raman", "gruneisen_parameter": 0.8, "slope_cm-1_per_GPa": 1.1, "kinetic_energy_and_motion": "Sr 53%, Se 30%, O 17%"}, {"frequency_cm-1": 65, "symmetry": "Bu", "allowed_in": "infrared", "gruneisen_parameter": 0.8, "slope_cm-1_per_GPa": 1.1, "kinetic_energy_and_motion": "Se 45%, O 29%, Cu 26%; shifts SeO₃ groups"}, {"frequency_cm-1": 84, "symmetry": "Ag", "allowed_in": "Raman", "gruneisen_parameter": 1.1, "slope_cm-1_per_GPa": 2.1, "kinetic_energy_and_motion": "Se 49%, O 46%; shifts SeO₃ groups"}, {"frequency_cm-1": 88, "symmetry": "Au", "allowed_in": "infrared", "gruneisen_parameter": 1.1, "slope_cm-1_per_GPa": 2.2, "kinetic_energy_and_motion": "Se 60%, O 28%; shifts SeO₃ groups"}, {"frequency_cm-1": 98, "symmetry": "Bg", "allowed_in": "Raman", "gruneisen_parameter": 0.5, "slope_cm-1_per_GPa": 1.1, "kinetic_energy_and_motion": "Se 42%, Sr 32%, O 26%"}, {"frequency_cm-1": 99, "symmetry": "Au", "allowed_in": "infrared", "gruneisen_parameter": 0.8, "slope_cm-1_per_GPa": 1.7, "kinetic_energy_and_motion": "Sr 54%, Cu 20%, O 19%"}, {"frequency_cm-1": 100, "symmetry": "Bu", "allowed_in": "infrared", "gruneisen_parameter": 0.8, "slope_cm-1_per_GPa": 1.9, "kinetic_energy_and_motion": "Sr 55%, Cu 28%"}, {"frequency_cm-1": 117, "symmetry": "Bg", "allowed_in": "Raman", "gruneisen_parameter": 0.6, "slope_cm-1_per_GPa": 1.5, "kinetic_energy_and_motion": "O 37%, Se 35%, Sr 27%"}, {"frequency_cm-1": 120, "symmetry": "Ag", "allowed_in": "Raman", "gruneisen_parameter": 0.6, "slope_cm-1_per_GPa": 1.5, "kinetic_energy_and_motion": "Se 62%, O 31%; shifts SeO₃ groups"}, {"frequency_cm-1": 123, "symmetry": "Bg", "allowed_in": "Raman", "gruneisen_parameter": 1.2, "slope_cm-1_per_GPa": 3.4, "kinetic_energy_and_motion": "Se 59%, O 28%; shifts SeO₃ groups"}, {"frequency_cm-1": 128, "symmetry": "Au", "allowed_in": "infrared", "gruneisen_parameter": 0.8, "slope_cm-1_per_GPa": 2.3, "kinetic_energy_and_motion": "O 59%, Cu 28%; turns SeO₃ groups"}, {"frequency_cm-1": 130, "symmetry": "Bu", "allowed_in": "infrared", "gruneisen_parameter": 0.4, "slope_cm-1_per_GPa": 1.1, "kinetic_energy_and_motion": "O 61%, Cu 18%; turns SeO₃ groups"}, {"frequency_cm-1": 137, "symmetry": "Ag", "allowed_in": "Raman", "gruneisen_parameter": 1.2, "slope_cm-1_per_GPa": 3.6, "kinetic_energy_and_motion": "Se 39%, O 31%, Sr 30%; shifts SeO₃ groups"}, {"frequency_cm-1": 165, "symmetry": "Au", "allowed_in": "infrared", "gruneisen_parameter": 0.8, "slope_cm-1_per_GPa": 2.8, "kinetic_energy_and_motion": "Cu 50%, Se 28%, O 17%"}, {"frequency_cm-1": 167, "symmetry": "Bu", "allowed_in": "infrared", "gruneisen_parameter": 1.5, "slope_cm-1_per_GPa": 5.5, "kinetic_energy_and_motion": "Sr 65%"}, {"frequency_cm-1": 168, "symmetry": "Bg", "allowed_in": "Raman", "gruneisen_parameter": 2.0, "slope_cm-1_per_GPa": 7.3, "kinetic_energy_and_motion": "O 64%, Sr 23%; turns SeO₃ groups"}, {"frequency_cm-1": 169, "symmetry": "Ag", "allowed_in": "Raman", "gruneisen_parameter": 2.1, "slope_cm-1_per_GPa": 7.8, "kinetic_energy_and_motion": "O 80%, Se 17%; turns SeO₃ groups"}, {"frequency_cm-1": 169, "symmetry": "Bu", "allowed_in": "infrared", "gruneisen_parameter": 0.9, "slope_cm-1_per_GPa": 3.3, "kinetic_energy_and_motion": "Cu 33%, Se 27%, O 20%"}, {"frequency_cm-1": 187, "symmetry": "Bu", "allowed_in": "infrared", "gruneisen_parameter": 0.72, "slope_cm-1_per_GPa": 3.0, "kinetic_energy_and_motion": "O 52%, Cu 31%, Se 15%; turns SeO₃ groups"}, {"frequency_cm-1": 188, "symmetry": "Bg", "allowed_in": "Raman", "gruneisen_parameter": 0.71, "slope_cm-1_per_GPa": 2.9, "kinetic_energy_and_motion": "Sr 59%, O 28%"}, {"frequency_cm-1": 193, "symmetry": "Au", "allowed_in": "infrared", "gruneisen_parameter": 0.95, "slope_cm-1_per_GPa": 4.0, "kinetic_energy_and_motion": "O 53%, Cu 28%, Se 15%; turns SeO₃ groups"}, {"frequency_cm-1": 220, "symmetry": "Ag", "allowed_in": "Raman", "gruneisen_parameter": 0.86, "slope_cm-1_per_GPa": 4.2, "kinetic_energy_and_motion": "O 90%; turns SeO₃ groups"}, {"frequency_cm-1": 238, "symmetry": "Au", "allowed_in": "infrared", "gruneisen_parameter": 0.85, "slope_cm-1_per_GPa": 4.5, "kinetic_energy_and_motion": "O 83%; turns SeO₃ groups"}, {"frequency_cm-1": 244, "symmetry": "Bg", "allowed_in": "Raman", "gruneisen_parameter": 1.02, "slope_cm-1_per_GPa": 5.5, "kinetic_energy_and_motion": "O 88%; turns SeO₃ groups"}, {"frequency_cm-1": 251, "symmetry": "Bu", "allowed_in": "infrared", "gruneisen_parameter": 0.87, "slope_cm-1_per_GPa": 4.8, "kinetic_energy_and_motion": "O 76%; turns SeO₃ groups"}, {"frequency_cm-1": 276, "symmetry": "Bg", "allowed_in": "Raman", "gruneisen_parameter": 0.75, "slope_cm-1_per_GPa": 4.5, "kinetic_energy_and_motion": "O 75%, Se 22%; turns SeO₃ groups"}, {"frequency_cm-1": 280, "symmetry": "Au", "allowed_in": "infrared", "gruneisen_parameter": 0.31, "slope_cm-1_per_GPa": 1.9, "kinetic_energy_and_motion": "Cu 54%, O 39%"}, {"frequency_cm-1": 285, "symmetry": "Ag", "allowed_in": "Raman", "gruneisen_parameter": 0.79, "slope_cm-1_per_GPa": 5.0, "kinetic_energy_and_motion": "O 81%, Se 18%; turns SeO₃ groups"}, {"frequency_cm-1": 285, "symmetry": "Bu", "allowed_in": "infrared", "gruneisen_parameter": 0.33, "slope_cm-1_per_GPa": 2.1, "kinetic_energy_and_motion": "O 48%, Cu 45%"}, {"frequency_cm-1": 305, "symmetry": "Bu", "allowed_in": "infrared", "gruneisen_parameter": 0.37, "slope_cm-1_per_GPa": 2.5, "kinetic_energy_and_motion": "O 45%, Cu 37%, Se 18%"}, {"frequency_cm-1": 317, "symmetry": "Au", "allowed_in": "infrared", "gruneisen_parameter": 0.43, "slope_cm-1_per_GPa": 3.0, "kinetic_energy_and_motion": "O 52%, Cu 29%, Se 18%"}, {"frequency_cm-1": 374, "symmetry": "Bu", "allowed_in": "infrared", "gruneisen_parameter": 0.62, "slope_cm-1_per_GPa": 5.1, "kinetic_energy_and_motion": "O 89%; bends SeO₃ groups"}, {"frequency_cm-1": 377, "symmetry": "Bg", "allowed_in": "Raman", "gruneisen_parameter": 0.5, "slope_cm-1_per_GPa": 4.2, "kinetic_energy_and_motion": "O 90%; bends SeO₃ groups"}, {"frequency_cm-1": 378, "symmetry": "Ag", "allowed_in": "Raman", "gruneisen_parameter": 0.51, "slope_cm-1_per_GPa": 4.3, "kinetic_energy_and_motion": "O 89%; bends SeO₃ groups"}, {"frequency_cm-1": 380, "symmetry": "Au", "allowed_in": "infrared", "gruneisen_parameter": 0.6, "slope_cm-1_per_GPa": 5.0, "kinetic_energy_and_motion": "O 89%; bends SeO₃ groups"}, {"frequency_cm-1": 430, "symmetry": "Ag", "allowed_in": "Raman", "gruneisen_parameter": 0.57, "slope_cm-1_per_GPa": 5.4, "kinetic_energy_and_motion": "O 90%; bends SeO₃ groups"}, {"frequency_cm-1": 433, "symmetry": "Bg", "allowed_in": "Raman", "gruneisen_parameter": 0.55, "slope_cm-1_per_GPa": 5.3, "kinetic_energy_and_motion": "O 90%; bends SeO₃ groups"}, {"frequency_cm-1": 491, "symmetry": "Au", "allowed_in": "infrared", "gruneisen_parameter": 0.49, "slope_cm-1_per_GPa": 5.3, "kinetic_energy_and_motion": "O 81%; bends SeO₃ groups"}, {"frequency_cm-1": 493, "symmetry": "Bu", "allowed_in": "infrared", "gruneisen_parameter": 0.49, "slope_cm-1_per_GPa": 5.3, "kinetic_energy_and_motion": "O 80%; bends SeO₃ groups"}, {"frequency_cm-1": 527, "symmetry": "Bg", "allowed_in": "Raman", "gruneisen_parameter": 0.41, "slope_cm-1_per_GPa": 4.8, "kinetic_energy_and_motion": "O 88%; bends SeO₃ groups"}, {"frequency_cm-1": 528, "symmetry": "Ag", "allowed_in": "Raman", "gruneisen_parameter": 0.38, "slope_cm-1_per_GPa": 4.5, "kinetic_energy_and_motion": "O 88%; bends SeO₃ groups"}, {"frequency_cm-1": 537, "symmetry": "Bu", "allowed_in": "infrared", "gruneisen_parameter": 0.45, "slope_cm-1_per_GPa": 5.4, "kinetic_energy_and_motion": "O 74%; bends SeO₃ groups"}, {"frequency_cm-1": 558, "symmetry": "Au", "allowed_in": "infrared", "gruneisen_parameter": 0.47, "slope_cm-1_per_GPa": 5.8, "kinetic_energy_and_motion": "O 76%; bends SeO₃ groups"}, {"frequency_cm-1": 647, "symmetry": "Ag", "allowed_in": "Raman", "gruneisen_parameter": 0.37, "slope_cm-1_per_GPa": 5.3, "kinetic_energy_and_motion": "O 83%, Se 17%; stretches Se–O antisymmetrically"}, {"frequency_cm-1": 647, "symmetry": "Bg", "allowed_in": "Raman", "gruneisen_parameter": 0.37, "slope_cm-1_per_GPa": 5.3, "kinetic_energy_and_motion": "O 83%, Se 17%; stretches Se–O antisymmetrically"}, {"frequency_cm-1": 648, "symmetry": "Bu", "allowed_in": "infrared", "gruneisen_parameter": 0.36, "slope_cm-1_per_GPa": 5.2, "kinetic_energy_and_motion": "O 84%, Se 16%; stretches Se–O antisymmetrically"}, {"frequency_cm-1": 652, "symmetry": "Au", "allowed_in": "infrared", "gruneisen_parameter": 0.38, "slope_cm-1_per_GPa": 5.5, "kinetic_energy_and_motion": "O 84%, Se 16%; stretches Se–O antisymmetrically"}, {"frequency_cm-1": 725, "symmetry": "Bu", "allowed_in": "infrared", "gruneisen_parameter": 0.34, "slope_cm-1_per_GPa": 5.5, "kinetic_energy_and_motion": "O 85%; stretches Se–O antisymmetrically"}, {"frequency_cm-1": 751, "symmetry": "Au", "allowed_in": "infrared", "gruneisen_parameter": 0.32, "slope_cm-1_per_GPa": 5.4, "kinetic_energy_and_motion": "O 88%; stretches Se–O"}, {"frequency_cm-1": 751, "symmetry": "Bg", "allowed_in": "Raman", "gruneisen_parameter": 0.29, "slope_cm-1_per_GPa": 4.8, "kinetic_energy_and_motion": "O 88%; stretches Se–O"}, {"frequency_cm-1": 753, "symmetry": "Ag", "allowed_in": "Raman", "gruneisen_parameter": 0.3, "slope_cm-1_per_GPa": 4.9, "kinetic_energy_and_motion": "O 89%; stretches Se–O"}, {"frequency_cm-1": 826, "symmetry": "Bu", "allowed_in": "infrared", "gruneisen_parameter": 0.15, "slope_cm-1_per_GPa": 2.7, "kinetic_energy_and_motion": "O 88%; stretches Se–O"}, {"frequency_cm-1": 856, "symmetry": "Au", "allowed_in": "infrared", "gruneisen_parameter": 0.17, "slope_cm-1_per_GPa": 3.1, "kinetic_energy_and_motion": "O 85%, Se 15%; stretches Se–O"}, {"frequency_cm-1": 856, "symmetry": "Ag", "allowed_in": "Raman", "gruneisen_parameter": 0.16, "slope_cm-1_per_GPa": 3.1, "kinetic_energy_and_motion": "O 85%, Se 15%; stretches Se–O"}, {"frequency_cm-1": 858, "symmetry": "Bg", "allowed_in": "Raman", "gruneisen_parameter": 0.17, "slope_cm-1_per_GPa": 3.1, "kinetic_energy_and_motion": "O 85%, Se 15%; stretches Se–O"}], "bulk_modulus_GPa": 45, "percent_change_of_axes_for_1_percent_of_volume": {"a": 0.6, "b": 0.22, "c": 0.18}}, "ground_state": {"method": "r²SCAN", "program": "dft", "energy_above_hull_meV_per_atom": 0, "magnetic_order": "antiferromagnetic"}, "notes_on_the_results": {"notes": ["A separate calculation of its harmonic spectrum, by frozen waves, found no imaginary mode at its own wavevectors.", "The remaining notes are on the crystal's structure and ground state.", "Without a U, the gap in r²SCAN of a compound with moments on an open d shell can be several times too narrow."]}, "run_times": {"this_property": ["r²SCAN relaxation in a fixed cell, 11 runs (40 atoms, 64 k-points, spin-polarised): from 76 s (3 steps) to 2.5 min (7 steps) on 16 vCPUs (AMD EPYC), summing to 20 min.", "r²SCAN finite-difference Γ-point phonons with their ground state, 3 runs (40 atoms, 24 k-points, spin-polarised): 26 to 52 min each on 16 vCPUs (AMD EPYC), summing to 1.7 h.", "Together these used 33 vCPU-hours."]}}